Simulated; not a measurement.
{"formula": "Li2UGeSe4", "space_group": "P2/m", "property": "refractive index and optical absorption", "method": {"name": "r²SCAN by independent particles, moved to HSE06's gap, without excitons, local fields, phonons or spin–orbit coupling", "program": "dft", "known_error": "We have no test on magnets, and in our tests on 54 other crystals with direct gaps over 1.2 eV, it missed the refractive index measured below the gap by 3% on average."}, "notes": ["Spin–orbit coupling, which is left out, splits a partly filled f shell, and may change the gap and this spectrum markedly.", "The onsets share the error of HSE06's gap. We have no test on such magnets, and in our tests on four magnetic dioxides of actinides HSE06 missed the measured gap by 0.3 eV on average.", "The remaining notes are on the crystal's structure and ground state.", "A partly filled 5f shell has several states in r²SCAN, and a calculation can end in one that is up to 0.1 eV per atom above the lowest, with another gap and another ranking of the magnetic orders.", "The ground state's moments on uranium are the spins alone, without the orbital moments that spin–orbit coupling brings. The real moments on uranium, and their order, may be quite different, or they may vanish.", "r²SCAN puts the filled 5f levels of uranium too high and the empty ones too low, so the real gap may be much wider than r²SCAN's.", "r²SCAN can choose the wrong magnetic order, or give one to a crystal that really has none."], "caution": "Some of these results are doubtful; see the notes after them.", "structure": {"cell": {"a": 6.768, "b": 4.087, "c": 7.05, "beta": 109.75}, "sites": [["Li", "1a", 0, 0, 0], ["Li", "1f", 0, 0.5, 0.5], ["U", "1e", 0.5, 0.5, 0], ["Ge", "1g", 0.5, 0, 0.5], ["Se", "2m", 0.2483, 0, 0.7469], ["Se", "2n", 0.2555, 0.5, 0.2478]], "relaxed_in": "r²SCAN", "starting_structure": "a calculated one from the Alexandria database"}, "values": {"refractive_index_at_long_wavelengths": 2.84, "electronic_permittivity": 8.09, "refractive_index_at_589_nm": 3.29, "refractive_index_at_589_nm_by_polarisation": {"nearly perpendicular to the bc plane": 2.78, "at 4° from c": 3.28, "along b": 3.75}, "birefringence_at_long_wavelengths": 0.286, "birefringence_at_589_nm": 0.969, "abbe_number": null, "onset_of_direct_absorption_at_1_per_μm_eV": 1.86, "onset_above_band_gap_eV": 0.28, "onset_of_direct_absorption_at_10_per_μm_eV": 2.23, "direct_absorption_at_589_nm_per_μm": 3.9, "efficiency_of_an_ideal_solar_cell_0.5_μm_thick_by_direct_absorption_percent": 21.5}, "ground_state": {"method": "r²SCAN", "program": "dft", "energy_above_hull_meV_per_atom": 41, "magnetic_order": "antiferromagnetic"}, "notes_on_the_results": {"notes": ["Every transition is moved up by 0.87 eV, which makes the least direct gap 1.60 eV, as in HSE06. That is also its band gap, to within 0.02 eV.", "The transition across r²SCAN's least direct gap is forbidden or nearly so: its Kane energy 2|p|²/m is under 0.01 eV. The first transition at that point whose mean Kane energy is 1 eV or more lies 2.54 eV higher.", "Some polarisation reaches 1 per μm at 1.83 eV, and at 2.09 eV all of them do, a spread of 0.27 eV. The first polarisation lies along b and the last nearly perpendicular to the ab plane, 90° apart.", "Up to 9 eV, the mean ε₂, smoothed by 0.1 eV, has peaks of 3.5 at 2.3 eV and 14 at 4.4 eV.", "Light of 589 nm lies above the direct gap, so the index there is the real part of a complex one, which we haven't tested and which can change fast with the wavelength. The mean index doesn't rise from 656 nm to 486, where it is 3.21 and 3.01, so it has no Abbe number.", "Sunlight (AM1.5G) offers 26.2 mA/cm² above the band gap of 1.58 eV, of which a film 500 nm thick on a mirror, with no reflection at its front, absorbs 18.4. With only the radiative loss of a perfect absorber with that gap, a film's efficiency would be 21.5%. That is as uncertain as the absorption near the edge.", "The shift exceeds the gap that it corrects, so the strength of the absorption near the edge is uncertain. Where that absorption is strong, the index is uncertain too, even at long wavelengths. In a magnet one shift for all transitions is crude, and those within an ion's own shell, which colour many such crystals, are missing. With uranium, spin–orbit coupling could lower the edge by anything from almost nothing to about 1.2 eV, and no value from this spectrum is corrected for that. If p, d or f levels of uranium form a band edge, spin–orbit coupling mixes them, which can brighten a weak or forbidden transition, though not one that parity forbids, and can shrink the spread between polarisations. r²SCAN misplaces the f levels of uranium, so the transitions from or to them are unreliable."]}, "run_times": {"this_property": ["HSE06 single point with band energies, 2 runs (16 atoms, 18 k-points, bands at 7 k-points, spin-polarised): 13 to 36 min each on 16 vCPUs (Intel Xeon).", "PBEsol+U single point, 3 runs (16 atoms, 8 k-points, spin-polarised): 17 s to 3.9 min each on 4 vCPUs (Intel Xeon), summing to 5.5 min.", "PBEsol+U search for the lowest filling of the orbitals (16 atoms, 8 k-points, spin-polarised, light settings): 14 min on 4 vCPUs (Intel Xeon).", "r²SCAN single point with independent-particle optics, 2 runs (16 atoms, 120 k-points, spin-polarised): 1.9 min (1 k-point for the optics, 48 empty bands) and 54 min (93 empty bands, k·p interpolation between the k-points) on 16 vCPUs (Intel Xeon).", "Together these used 29 vCPU-hours."]}}